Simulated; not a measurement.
{"formula": "NiCoMnS3", "space_group": "P2_1/m", "property": "altermagnetism and spin splitting", "method": {"name": "r²SCAN+rVV10", "program": "dft", "known_error": "Its classing of a given order agreed with a second analysis for all 137 antiferromagnets in our tests, so it is as sure as the calculated order and structure."}, "notes": ["The remaining notes are on the crystal's structure and ground state.", "Without a U, r²SCAN+rVV10 can turn an insulating sulfide or selenide with moments into a metal, as r²SCAN did GaV₄S₈ in our tests, though most such metals had no gap in HSE06 either.", "r²SCAN+rVV10 can give a metal moments that are too large, or that the real one lacks, and can choose the wrong order."], "caution": "The crystal's structure or ground state is in some doubt; see the notes after the results.", "structure": {"cell": {"a": 6.453, "b": 3.438, "c": 9.217, "beta": 99.8}, "sites": [["Ni", "2e", 0.0621, 0.25, 0.4173], ["Co", "2e", 0.6032, 0.25, 0.0832], ["Mn", "2e", 0.2349, 0.25, 0.7005], ["S", "2e", 0.5688, 0.25, 0.8382], ["S", "2e", 0.7314, 0.25, 0.4943], ["S", "2e", 0.937, 0.25, 0.1778]], "relaxed_in": "r²SCAN+rVV10", "starting_structure": "a calculated one from the Open Quantum Materials Database"}, "values": {"is_altermagnet": false, "largest_spin_moment_within_a_sphere_μB": 3.46}, "ground_state": {"method": "r²SCAN+rVV10", "program": "dft", "energy_above_hull_meV_per_atom": 172, "magnetic_order": "antiferromagnetic", "kind_of_order_is_decided_in_this_method": false}, "notes_on_the_results": {"notes": ["In the calculated order, spins are parallel out to 2.53 Å, and opposed in all of the Mn–Ni pairs at 2.66 Å and in all of the Co–Mn pairs at 2.70 Å. The real crystal's pattern can be another.", "It isn't an altermagnet, since a translation takes one spin's atoms to the other's, which makes the two spins' bands the same at every k-point. None of the orders that were searched is one.", "The remaining notes are on the crystal's structure and ground state.", "The magnetic order is undecided, since the lowest states are too close to rank with confidence."]}}